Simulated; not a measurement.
{"material": "amorphous Al₀.₈Zr₀.₂O₁.₆ on 4H-SiC", "family": "amorphous insulators on GaN and silicon carbide", "design": {"channel": "4H-SiC", "host": "Al", "guest": "Zr", "share": 0.2, "nitrogen": 0}, "what": "one periodic stack of amorphous Al₀.₈Zr₀.₂O₁.₆ and 4H-SiC(0001), with two interfaces", "formula": "Al32Zr8C120H24O76Si120", "method": "Quenched from the melt with the learned potential PET-MAD, and partly relaxed in r²SCAN with the channel's inner planes held. The barriers use this stack's line-up, HSE06 edges for the channel, and dielectric-dependent PBE0 edges for the vibrating glass. The channel is two mirrored halves, whose backs are capped with hydrogen and face each other across a gap.", "check_against_measurements": {"summary": "Barriers for holes were compared with 18 photoemission values from three groups, mostly of simple oxides on GaN. A change of insulator within one group's values was 0.63 eV off, against 1.03 eV for predicting no change, but among the metal oxides alone it was hardly better than predicting no change. Barriers for electrons failed the same check (1.6 eV off, no better than no change), and oxynitrides, the interface's own dipole and the other properties are unchecked.", "properties": {"barrier for holes": {"bar": "missed, with an error in a change of 0.63 eV, where 0.5 was allowed and predicting no change gives 1.03", "least_change_taken_as_resolved": "0.65 eV"}}, "failed": {"barrier for electrons": "an error in a change of 1.63 eV, against a bar of 0.50 and 1.60 for predicting no change"}}, "caveats": ["The hybrid's gaps of these glasses can miss those of real films by about 2 eV either way. Silica's is 9.9 eV against a measured 8.9 (Afanas'ev and Stesmans, 2000), and MgO's barriers on GaN are 2.3 eV for holes and 0.1 for electrons, against a measured 1.2 and 2.8 (Supardan and colleagues, 2019)."], "caution": "Some of these results are doubtful; see the notes after them.", "against_photoemission": "This very pair wasn't compared. In the check's Al₂O₃ on 4H-SiC, the insulator's conduction edge over the channel's valence edge is 0.82 eV below one group's measured value, and the barrier for holes is 0.71 eV above one group's measured value. This design may miss by another amount.", "quench_ps": 13.8, "barriers_ev": {"electrons": 0.898, "holes": 2.887}, "r2scan_gap_at_one_k_point_ev": 2.972, "largest_force_left_ev_angstrom": 0.033, "structure_from_learned_potential": {"lattice_angstrom": [[9.228, 5.328, 0.0], [-9.228, 5.328, 0.0], [0.0, 0.0, 44.813]], "sites_fractional": [["Si", 0.9937, 0.4998, 0.6121], ["Si", 0.1647, 0.8375, 0.6123], ["Si", 0.0009, 0.0077, 0.6124], ["Si", 0.1666, 0.3383, 0.6119], ["Si", 0.3307, 0.6748, 0.6125], ["Si", 0.3332, 0.1772, 0.6112], ["Si", 0.4998, 0.5108, 0.6116], ["Si", 0.6638, 0.8396, 0.6116], ["Si", 0.4983, 0.0053, 0.6108], ["Si", 0.6678, 0.3415, 0.6113], ["Si", 0.84, 0.6783, 0.6127], ["Si", 0.8318, 0.1705, 0.6109], ["C", 0.1632, 0.6694, 0.5986], ["C", 0.3321, 0.0064, 0.5985], ["C", 0.1668, 0.1725, 0.5972], ["C", 0.3324, 0.5082, 0.5978], ["C", 0.4971, 0.8384, 0.5971], ["C", 0.5012, 0.3423, 0.5978], ["C", 0.6687, 0.6741, 0.5987], ["C", 0.8319, 0.0039, 0.5979], ["C", 0.665, 0.1717, 0.5973], ["C", 0.8321, 0.5066, 0.5974], ["C", 0.0035, 0.8423, 0.5974], ["C", 0.999, 0.3357, 0.5977], ["Si", 0.1659, 0.6668, 0.5559], ["Si", 0.3326, 0.0009, 0.5556], ["Si", 0.1665, 0.1673, 0.5554], ["Si", 0.333, 0.5017, 0.5556], ["Si", 0.4993, 0.8339, 0.5552], ["Si", 0.5004, 0.3352, 0.5554], ["Si", 0.6672, 0.6678, 0.5559], ["Si", 0.8331, 0.0005, 0.5556], ["Si", 0.6664, 0.1674, 0.5552], ["Si", 0.8331, 0.5013, 0.5556], ["Si", 0.0008, 0.8349, 0.5556], ["Si", 0.9999, 0.3335, 0.5555], ["C", 0.1667, 0.5, 0.5414], ["C", 0.3333, 0.8333, 0.5414], ["C", 0.1667, 1.0, 0.5414], ["C", 0.3333, 0.3333, 0.5414], ["C", 0.5, 0.6667, 0.5414], ["C", 0.5, 0.1667, 0.5414], ["C", 0.6667, 0.5, 0.5414], ["C", 0.8333, 0.8333, 0.5414], ["C", 0.6667, 1.0, 0.5414], ["C", 0.8333, 0.3333, 0.5414], ["C", 0.0, 0.6667, 0.5414], ["C", 0.0, 0.1667, 0.5414], ["Si", 0.1667, 0.5, 0.4992], ["Si", 0.3333, 0.8333, 0.4992], ["Si", 0.1667, 1.0, 0.4992], ["Si", 0.3333, 0.3333, 0.4992], ["Si", 0.5, 0.6667, 0.4992], ["Si", 0.5, 0.1667, 0.4992], ["Si", 0.6667, 0.5, 0.4992], ["Si", 0.8333, 0.8333, 0.4992], ["Si", 0.6667, 1.0, 0.4992], ["Si", 0.8333, 0.3333, 0.4992], ["Si", 0.0, 0.6667, 0.4992], ["Si", 0.0, 0.1667, 0.4992], ["C", 0.1667, 0.6667, 0.4851], ["C", 0.3333, 0.0, 0.4851], ["C", 0.1667, 0.1667, 0.4851], ["C", 0.3333, 0.5, 0.4851], ["C", 0.5, 0.8333, 0.4851], ["C", 0.5, 0.3333, 0.4851], ["C", 0.6667, 0.6667, 0.4851], ["C", 0.8333, 0.0, 0.4851], ["C", 0.6667, 0.1667, 0.4851], ["C", 0.8333, 0.5, 0.4851], ["C", 0.0, 0.8333, 0.4851], ["C", 0.0, 0.3333, 0.4851], ["Si", 0.1667, 0.6667, 0.443], ["Si", 0.3333, 0.0, 0.443], ["Si", 0.1667, 0.1667, 0.443], ["Si", 0.3333, 0.5, 0.443], ["Si", 0.5, 0.8333, 0.443], ["Si", 0.5, 0.3333, 0.443], ["Si", 0.6667, 0.6667, 0.443], ["Si", 0.8333, 0.0, 0.443], ["Si", 0.6667, 0.1667, 0.443], ["Si", 0.8333, 0.5, 0.443], ["Si", 0.0, 0.8333, 0.443], ["Si", 0.0, 0.3333, 0.443], ["C", 1.0, 0.5, 0.429], ["C", 0.1667, 0.8333, 0.429], ["C", 0.0, 0.0, 0.429], ["C", 0.1667, 0.3333, 0.429], ["C", 0.3333, 0.6667, 0.429], ["C", 0.3333, 0.1667, 0.429], ["C", 0.5, 0.5, 0.429], ["C", 0.6667, 0.8333, 0.429], ["C", 0.5, 1.0, 0.429], ["C", 0.6667, 0.3333, 0.429], ["C", 0.8333, 0.6667, 0.429], ["C", 0.8333, 0.1667, 0.429], ["Si", 1.0, 0.5, 0.3868], ["Si", 0.1667, 0.8333, 0.3868], ["Si", 0.0, 0.0, 0.3868], ["Si", 0.1667, 0.3333, 0.3868], ["Si", 0.3333, 0.6667, 0.3868], ["Si", 0.3333, 0.1667, 0.3868], ["Si", 0.5, 0.5, 0.3868], ["Si", 0.6667, 0.8333, 0.3868], ["Si", 0.5, 1.0, 0.3868], ["Si", 0.6667, 0.3333, 0.3868], ["Si", 0.8333, 0.6667, 0.3868], ["Si", 0.8333, 0.1667, 0.3868], ["C", 0.1667, 0.6667, 0.3727], ["C", 0.3333, 0.0, 0.3727], ["C", 0.1667, 0.1667, 0.3727], ["C", 0.3333, 0.5, 0.3727], ["C", 0.5, 0.8333, 0.3727], ["C", 0.5, 0.3333, 0.3727], ["C", 0.6667, 0.6667, 0.3727], ["C", 0.8333, 0.0, 0.3727], ["C", 0.6667, 0.1667, 0.3727], ["C", 0.8333, 0.5, 0.3727], ["C", 0.0, 0.8333, 0.3727], ["C", 0.0, 0.3333, 0.3727], ["H", 0.1667, 0.6667, 0.3488], ["H", 0.3333, 0.0, 0.3488], ["H", 0.1667, 0.1667, 0.3488], ["H", 0.3333, 0.5, 0.3488], ["H", 0.5, 0.8333, 0.3488], ["H", 0.5, 0.3333, 0.3488], ["H", 0.6667, 0.6667, 0.3488], ["H", 0.8333, 0.0, 0.3488], ["H", 0.6667, 0.1667, 0.3488], ["H", 0.8333, 0.5, 0.3488], ["H", 0.0, 0.8333, 0.3488], ["H", 0.0, 0.3333, 0.3488], ["Si", 0.9972, 0.4972, 0.999], ["Si", 0.1658, 0.8301, 0.0006], ["Si", 0.0033, 0.001, 0.0023], ["Si", 0.1668, 0.3297, 0.0007], ["Si", 0.3348, 0.6704, 0.9995], ["Si", 0.3382, 0.1693, 0.9992], ["Si", 0.4983, 0.4995, 0.9996], ["Si", 0.6676, 0.8373, 1.0], ["Si", 0.5016, 0.9999, 0.0006], ["Si", 0.6681, 0.3292, 0.9989], ["Si", 0.8319, 0.6666, 0.9994], ["Si", 0.8372, 0.1661, 0.9999], ["C", 0.1664, 0.6646, 0.0133], ["C", 0.3329, 0.9997, 0.0133], ["C", 0.171, 0.1667, 0.0149], ["C", 0.3326, 0.5013, 0.0133], ["C", 0.4995, 0.8331, 0.0145], ["C", 0.5033, 0.3351, 0.0134], ["C", 0.665, 0.6671, 0.013], ["C", 0.8356, 0.0008, 0.0144], ["C", 0.6697, 0.1653, 0.0141], ["C", 0.832, 0.4993, 0.0132], ["C", 0.0008, 0.832, 0.0146], ["C", 0.0014, 0.3332, 0.014], ["Si", 0.1666, 0.6661, 0.056], ["Si", 0.333, 0.0002, 0.0559], ["Si", 0.1678, 0.1668, 0.0566], ["Si", 0.3332, 0.5006, 0.056], ["Si", 0.4998, 0.8331, 0.0563], ["Si", 0.5009, 0.3339, 0.0558], ["Si", 0.6662, 0.6664, 0.0557], ["Si", 0.8334, 0.0003, 0.0564], ["Si", 0.6676, 0.1666, 0.0561], ["Si", 0.8327, 0.4996, 0.0556], ["Si", 0.0002, 0.8329, 0.0565], ["Si", 1.0, 0.3333, 0.0561], ["C", 0.1667, 0.5, 0.0701], ["C", 0.3333, 0.8333, 0.0701], ["C", 0.1667, 1.0, 0.0701], ["C", 0.3333, 0.3333, 0.0701], ["C", 0.5, 0.6667, 0.0701], ["C", 0.5, 0.1667, 0.0701], ["C", 0.6667, 0.5, 0.0701], ["C", 0.8333, 0.8333, 0.0701], ["C", 0.6667, 1.0, 0.0701], ["C", 0.8333, 0.3333, 0.0701], ["C", 0.0, 0.6667, 0.0701], ["C", 0.0, 0.1667, 0.0701], ["Si", 0.1667, 0.5, 0.1124], ["Si", 0.3333, 0.8333, 0.1124], ["Si", 0.1667, 1.0, 0.1124], ["Si", 0.3333, 0.3333, 0.1124], ["Si", 0.5, 0.6667, 0.1124], ["Si", 0.5, 0.1667, 0.1124], ["Si", 0.6667, 0.5, 0.1124], ["Si", 0.8333, 0.8333, 0.1124], ["Si", 0.6667, 1.0, 0.1124], ["Si", 0.8333, 0.3333, 0.1124], ["Si", 0.0, 0.6667, 0.1124], ["Si", 0.0, 0.1667, 0.1124], ["C", 0.1667, 0.6667, 0.1264], ["C", 0.3333, 0.0, 0.1264], ["C", 0.1667, 0.1667, 0.1264], ["C", 0.3333, 0.5, 0.1264], ["C", 0.5, 0.8333, 0.1264], ["C", 0.5, 0.3333, 0.1264], ["C", 0.6667, 0.6667, 0.1264], ["C", 0.8333, 0.0, 0.1264], ["C", 0.6667, 0.1667, 0.1264], ["C", 0.8333, 0.5, 0.1264], ["C", 0.0, 0.8333, 0.1264], ["C", 0.0, 0.3333, 0.1264], ["Si", 0.1667, 0.6667, 0.1686], ["Si", 0.3333, 0.0, 0.1686], ["Si", 0.1667, 0.1667, 0.1686], ["Si", 0.3333, 0.5, 0.1686], ["Si", 0.5, 0.8333, 0.1686], ["Si", 0.5, 0.3333, 0.1686], ["Si", 0.6667, 0.6667, 0.1686], ["Si", 0.8333, 0.0, 0.1686], ["Si", 0.6667, 0.1667, 0.1686], ["Si", 0.8333, 0.5, 0.1686], ["Si", 0.0, 0.8333, 0.1686], ["Si", 0.0, 0.3333, 0.1686], ["C", 1.0, 0.5, 0.1825], ["C", 0.1667, 0.8333, 0.1825], ["C", 0.0, 0.0, 0.1825], ["C", 0.1667, 0.3333, 0.1825], ["C", 0.3333, 0.6667, 0.1825], ["C", 0.3333, 0.1667, 0.1825], ["C", 0.5, 0.5, 0.1825], ["C", 0.6667, 0.8333, 0.1825], ["C", 0.5, 1.0, 0.1825], ["C", 0.6667, 0.3333, 0.1825], ["C", 0.8333, 0.6667, 0.1825], ["C", 0.8333, 0.1667, 0.1825], ["Si", 1.0, 0.5, 0.2247], ["Si", 0.1667, 0.8333, 0.2247], ["Si", 0.0, 0.0, 0.2247], ["Si", 0.1667, 0.3333, 0.2247], ["Si", 0.3333, 0.6667, 0.2247], ["Si", 0.3333, 0.1667, 0.2247], ["Si", 0.5, 0.5, 0.2247], ["Si", 0.6667, 0.8333, 0.2247], ["Si", 0.5, 1.0, 0.2247], ["Si", 0.6667, 0.3333, 0.2247], ["Si", 0.8333, 0.6667, 0.2247], ["Si", 0.8333, 0.1667, 0.2247], ["C", 0.1667, 0.6667, 0.2388], ["C", 0.3333, 0.0, 0.2388], ["C", 0.1667, 0.1667, 0.2388], ["C", 0.3333, 0.5, 0.2388], ["C", 0.5, 0.8333, 0.2388], ["C", 0.5, 0.3333, 0.2388], ["C", 0.6667, 0.6667, 0.2388], ["C", 0.8333, 0.0, 0.2388], ["C", 0.6667, 0.1667, 0.2388], ["C", 0.8333, 0.5, 0.2388], ["C", 0.0, 0.8333, 0.2388], ["C", 0.0, 0.3333, 0.2388], ["H", 0.1667, 0.6667, 0.2627], ["H", 0.3333, 0.0, 0.2627], ["H", 0.1667, 0.1667, 0.2627], ["H", 0.3333, 0.5, 0.2627], ["H", 0.5, 0.8333, 0.2627], ["H", 0.5, 0.3333, 0.2627], ["H", 0.6667, 0.6667, 0.2627], ["H", 0.8333, 0.0, 0.2627], ["H", 0.6667, 0.1667, 0.2627], ["H", 0.8333, 0.5, 0.2627], ["H", 0.0, 0.8333, 0.2627], ["H", 0.0, 0.3333, 0.2627], ["Al", 0.1693, 0.4517, 0.9009], ["O", 0.9461, 0.2756, 0.7555], ["O", 0.6303, 0.2032, 0.86], ["O", 0.4847, 0.5203, 0.6486], ["Al", 0.4222, 0.5348, 0.7746], ["Al", 0.2298, 0.1329, 0.8377], ["O", 0.7527, 0.2873, 0.9116], ["O", 0.497, 0.9989, 0.9646], ["Zr", 0.7094, 0.6104, 0.7281], ["O", 0.3493, 0.2065, 0.6479], ["O", 0.8734, 0.9957, 0.9168], ["O", 0.1687, 0.3873, 0.8614], ["O", 0.95, 0.4069, 0.7011], ["O", 0.8064, 0.9987, 0.6946], ["Al", 0.9502, 0.9356, 0.888], ["O", 0.1675, 0.3054, 0.9646], ["O", 0.8586, 0.6084, 0.6999], ["O", 0.6717, 0.1766, 0.6905], ["O", 0.0031, 0.0183, 0.6481], ["Al", 0.6888, 0.9168, 0.928], ["O", 0.2928, 0.4682, 0.8055], ["O", 0.9863, 0.4855, 0.963], ["O", 0.5905, 0.6593, 0.7952], ["O", 0.9411, 0.7943, 0.8084], ["Zr", 0.573, 0.3475, 0.8674], ["O", 0.4338, 0.3237, 0.6982], ["O", 0.7922, 0.7926, 0.8699], ["Al", 0.6657, 0.865, 0.717], ["O", 0.7366, 0.7905, 0.7477], ["Al", 0.6232, 0.6518, 0.8873], ["Al", 0.0079, 0.2336, 0.8412], ["O", 0.4217, 0.208, 0.9031], ["O", 0.3252, 0.5076, 0.692], ["O", 0.5719, 0.7335, 0.9147], ["O", 0.253, 0.3913, 0.7512], ["O", 0.4726, 0.4931, 0.9626], ["Al", 0.0025, 0.7598, 0.6759], ["O", 0.6183, 0.6868, 0.6995], ["O", 0.3746, 0.3054, 0.8451], ["O", 0.3418, 0.6846, 0.9613], ["O", 0.815, 0.168, 0.6479], ["O", 0.844, 0.6884, 0.9635], ["Zr", 0.5347, 0.1397, 0.931], ["Al", 0.196, 0.9407, 0.7255], ["Al", 0.6266, 0.8248, 0.775], ["O", 0.5075, 0.8487, 0.6929], ["O", 0.0411, 0.8733, 0.9123], ["Al", 0.8814, 0.3343, 0.9404], ["O", 0.8675, 0.7025, 0.6479], ["O", 0.2033, 0.6266, 0.9092], ["O", 0.5677, 0.1445, 0.7818], ["O", 0.1261, 0.2081, 0.7022], ["O", 0.8727, 0.137, 0.8659], ["O", 0.6705, 0.3054, 0.9628], ["Al", 0.7382, 0.1603, 0.8826], ["O", 0.1307, 0.6544, 0.7895], ["Al", 0.4365, 0.6114, 0.9396], ["Al", 0.0136, 0.1558, 0.9387], ["Al", 0.0703, 0.9769, 0.7948], ["O", 0.9499, 0.306, 0.8125], ["Zr", 0.0943, 0.4252, 0.7818], ["O", 0.3129, 0.9004, 0.7537], ["O", 0.6697, 0.332, 0.6485], ["O", 0.0742, 0.1241, 0.8187], ["O", 0.0723, 0.8902, 0.7608], ["O", 0.6423, 0.8435, 0.6479], ["O", 0.0075, 0.9982, 0.9655], ["O", 0.3284, 0.4579, 0.9167], ["O", 0.341, 0.6977, 0.6499], ["Al", 0.997, 0.8366, 0.9494], ["Al", 0.3212, 0.8383, 0.6743], ["O", 0.6252, 0.0199, 0.9096], ["Al", 0.9895, 0.0392, 0.6861], ["Al", 0.3578, 0.3115, 0.7344], ["Al", 0.3343, 0.363, 0.6682], ["O", 0.1349, 0.0299, 0.8689], ["O", 0.1697, 0.8309, 0.6495], ["Al", 0.6678, 0.0117, 0.6704], ["O", 0.8569, 0.1723, 0.9626], ["O", 0.8883, 0.5873, 0.7537], ["Al", 0.2512, 0.7693, 0.9337], ["O", 0.3224, 0.9462, 0.9177], ["O", 0.2602, 0.0467, 0.8063], ["Zr", 0.4924, 0.1824, 0.6785], ["O", 0.3579, 0.1885, 0.9626], ["O", 0.517, 0.4642, 0.7514], ["O", 0.148, 0.8121, 0.963], ["O", 0.3411, 0.996, 0.696], ["Al", 0.3156, 0.3092, 0.9404], ["O", 0.5131, 0.6028, 0.8548], ["O", 0.701, 0.5019, 0.8345], ["Al", 0.4858, 0.6773, 0.672], ["Al", 0.9874, 0.5733, 0.72], ["Zr", 0.7294, 0.6871, 0.8277], ["Al", 0.0041, 0.715, 0.7796], ["Al", 0.2733, 0.7253, 0.7603], ["O", 0.1694, 0.1612, 0.9205], ["Al", 0.828, 0.3294, 0.6687], ["O", 0.179, 0.3379, 0.6478], ["O", 0.4939, 0.004, 0.6486], ["O", 0.6504, 0.9674, 0.7479], ["Zr", 0.1312, 0.3924, 0.7111], ["O", 0.0148, 0.3125, 0.919], ["O", 0.1428, 0.5621, 0.7404], ["Al", 0.3437, 0.4581, 0.843], ["O", 0.9683, 0.4761, 0.6475], ["O", 0.314, 0.1375, 0.7463], ["O", 0.6382, 0.5041, 0.8969], ["O", 0.4259, 0.7037, 0.765], ["Al", 0.2308, 0.0427, 0.905], ["O", 0.1376, 0.7387, 0.7022], ["O", 0.0446, 0.917, 0.7], ["Al", 0.3828, 0.0668, 0.7746], ["O", 0.6624, 0.8492, 0.9643], ["O", 0.7281, 0.9646, 0.8012], ["Zr", 0.7461, 0.1319, 0.7778]]}, "structure_after_r2scan": {"lattice_angstrom": [[9.228, 5.328, 0.0], [-9.228, 5.328, 0.0], [0.0, 0.0, 44.813]], "sites_fractional": [["Si", 0.9935, 0.4969, 0.6121], ["Si", 0.1646, 0.8334, 0.6125], ["Si", 0.001, 0.0052, 0.6123], ["Si", 0.1668, 0.3357, 0.6119], ["Si", 0.3317, 0.6715, 0.6118], ["Si", 0.3331, 0.1739, 0.6111], ["Si", 0.5001, 0.5075, 0.6113], ["Si", 0.6647, 0.837, 0.6113], ["Si", 0.4987, 0.0025, 0.6102], ["Si", 0.6672, 0.3383, 0.6112], ["Si", 0.8402, 0.6751, 0.6128], ["Si", 0.8322, 0.1677, 0.6106], ["C", 0.1633, 0.6663, 0.5986], ["C", 0.3317, 0.0033, 0.5987], ["C", 0.1669, 0.1701, 0.5972], ["C", 0.3327, 0.5052, 0.5977], ["C", 0.4979, 0.8361, 0.5968], ["C", 0.5011, 0.3395, 0.5978], ["C", 0.6691, 0.6714, 0.5987], ["C", 0.8324, 0.0017, 0.5977], ["C", 0.6655, 0.1695, 0.5972], ["C", 0.832, 0.5041, 0.5975], ["C", 0.0036, 0.8397, 0.5976], ["C", 0.9995, 0.3337, 0.5977], ["Si", 0.1657, 0.6661, 0.5559], ["Si", 0.3323, 0.0003, 0.5557], ["Si", 0.1665, 0.1669, 0.5554], ["Si", 0.3329, 0.5011, 0.5555], ["Si", 0.4995, 0.8335, 0.5551], ["Si", 0.5005, 0.3349, 0.5554], ["Si", 0.6674, 0.6673, 0.5559], ["Si", 0.8332, 0.0001, 0.5555], ["Si", 0.6664, 0.167, 0.5552], ["Si", 0.8329, 0.5008, 0.5556], ["Si", 0.001, 0.8345, 0.5557], ["Si", 0.0001, 0.3332, 0.5555], ["C", 0.1667, 0.5, 0.5414], ["C", 0.3333, 0.8333, 0.5414], ["C", 0.1667, 1.0, 0.5414], ["C", 0.3333, 0.3333, 0.5414], ["C", 0.5, 0.6667, 0.5414], ["C", 0.5, 0.1667, 0.5414], ["C", 0.6667, 0.5, 0.5414], ["C", 0.8333, 0.8333, 0.5414], ["C", 0.6667, 1.0, 0.5414], ["C", 0.8333, 0.3333, 0.5414], ["C", 0.0, 0.6667, 0.5414], ["C", 0.0, 0.1667, 0.5414], ["Si", 0.1667, 0.5, 0.4992], ["Si", 0.3333, 0.8333, 0.4992], ["Si", 0.1667, 1.0, 0.4992], ["Si", 0.3333, 0.3333, 0.4992], ["Si", 0.5, 0.6667, 0.4992], ["Si", 0.5, 0.1667, 0.4992], ["Si", 0.6667, 0.5, 0.4992], ["Si", 0.8333, 0.8333, 0.4992], ["Si", 0.6667, 1.0, 0.4992], ["Si", 0.8333, 0.3333, 0.4992], ["Si", 0.0, 0.6667, 0.4992], ["Si", 0.0, 0.1667, 0.4992], ["C", 0.1667, 0.6667, 0.4851], ["C", 0.3333, 0.0, 0.4851], ["C", 0.1667, 0.1667, 0.4851], ["C", 0.3333, 0.5, 0.4851], ["C", 0.5, 0.8333, 0.4851], ["C", 0.5, 0.3333, 0.4851], ["C", 0.6667, 0.6667, 0.4851], ["C", 0.8333, 0.0, 0.4851], ["C", 0.6667, 0.1667, 0.4851], ["C", 0.8333, 0.5, 0.4851], ["C", 0.0, 0.8333, 0.4851], ["C", 0.0, 0.3333, 0.4851], ["Si", 0.1667, 0.6667, 0.443], ["Si", 0.3333, 0.0, 0.443], ["Si", 0.1667, 0.1667, 0.443], ["Si", 0.3333, 0.5, 0.443], ["Si", 0.5, 0.8333, 0.443], ["Si", 0.5, 0.3333, 0.443], ["Si", 0.6667, 0.6667, 0.443], ["Si", 0.8333, 0.0, 0.443], ["Si", 0.6667, 0.1667, 0.443], ["Si", 0.8333, 0.5, 0.443], ["Si", 0.0, 0.8333, 0.443], ["Si", 0.0, 0.3333, 0.443], ["C", 1.0, 0.5, 0.429], ["C", 0.1667, 0.8333, 0.429], ["C", 0.0, 0.0, 0.429], ["C", 0.1667, 0.3333, 0.429], ["C", 0.3333, 0.6667, 0.429], ["C", 0.3333, 0.1667, 0.429], ["C", 0.5, 0.5, 0.429], ["C", 0.6667, 0.8333, 0.429], ["C", 0.5, 1.0, 0.429], ["C", 0.6667, 0.3333, 0.429], ["C", 0.8333, 0.6667, 0.429], ["C", 0.8333, 0.1667, 0.429], ["Si", 1.0, 0.5, 0.3868], ["Si", 0.1667, 0.8333, 0.3868], ["Si", 0.0, 0.0, 0.3868], ["Si", 0.1667, 0.3333, 0.3868], ["Si", 0.3333, 0.6667, 0.3868], ["Si", 0.3333, 0.1667, 0.3868], ["Si", 0.5, 0.5, 0.3868], ["Si", 0.6667, 0.8333, 0.3868], ["Si", 0.5, 1.0, 0.3868], ["Si", 0.6667, 0.3333, 0.3868], ["Si", 0.8333, 0.6667, 0.3868], ["Si", 0.8333, 0.1667, 0.3868], ["C", 0.1667, 0.6667, 0.3727], ["C", 0.3333, 0.0, 0.3727], ["C", 0.1667, 0.1667, 0.3727], ["C", 0.3333, 0.5, 0.3727], ["C", 0.5, 0.8333, 0.3727], ["C", 0.5, 0.3333, 0.3727], ["C", 0.6667, 0.6667, 0.3727], ["C", 0.8333, 0.0, 0.3727], ["C", 0.6667, 0.1667, 0.3727], ["C", 0.8333, 0.5, 0.3727], ["C", 0.0, 0.8333, 0.3727], ["C", 0.0, 0.3333, 0.3727], ["H", 0.1667, 0.6667, 0.3488], ["H", 0.3333, 0.0, 0.3488], ["H", 0.1667, 0.1667, 0.3488], ["H", 0.3333, 0.5, 0.3488], ["H", 0.5, 0.8333, 0.3488], ["H", 0.5, 0.3333, 0.3488], ["H", 0.6667, 0.6667, 0.3488], ["H", 0.8333, 0.0, 0.3488], ["H", 0.6667, 0.1667, 0.3488], ["H", 0.8333, 0.5, 0.3488], ["H", 0.0, 0.8333, 0.3488], ["H", 0.0, 0.3333, 0.3488], ["Si", 0.9966, 0.4933, 0.9987], ["Si", 0.1655, 0.8263, 0.0007], ["Si", 0.0027, 0.9973, 0.0022], ["Si", 0.1652, 0.3256, 0.0008], ["Si", 0.3343, 0.6664, 0.9996], ["Si", 0.3382, 0.1659, 0.9992], ["Si", 0.4976, 0.4956, 0.9998], ["Si", 0.6665, 0.8328, 0.9999], ["Si", 0.5008, 0.9959, 0.0006], ["Si", 0.6681, 0.3254, 0.9985], ["Si", 0.8309, 0.6628, 0.9994], ["Si", 0.8364, 0.162, 0.9999], ["C", 0.1659, 0.6609, 0.0132], ["C", 0.3324, 0.9964, 0.0133], ["C", 0.1703, 0.1633, 0.0149], ["C", 0.3316, 0.4976, 0.0133], ["C", 0.4992, 0.8297, 0.0144], ["C", 0.5034, 0.332, 0.0133], ["C", 0.6644, 0.6635, 0.0131], ["C", 0.8347, 0.9968, 0.0143], ["C", 0.669, 0.1618, 0.014], ["C", 0.8318, 0.4961, 0.013], ["C", 0.0003, 0.8288, 0.0145], ["C", 0.0005, 0.3298, 0.014], ["Si", 0.1664, 0.6653, 0.0559], ["Si", 0.3327, 0.9996, 0.0559], ["Si", 0.1677, 0.1661, 0.0565], ["Si", 0.3328, 0.4999, 0.0559], ["Si", 0.4997, 0.8325, 0.0563], ["Si", 0.5011, 0.3334, 0.0557], ["Si", 0.666, 0.6657, 0.0557], ["Si", 0.8332, 0.9997, 0.0563], ["Si", 0.6675, 0.166, 0.056], ["Si", 0.8326, 0.499, 0.0555], ["Si", 0.0002, 0.8324, 0.0564], ["Si", 0.9999, 0.3328, 0.056], ["C", 0.1667, 0.5, 0.0701], ["C", 0.3333, 0.8333, 0.0701], ["C", 0.1667, 1.0, 0.0701], ["C", 0.3333, 0.3333, 0.0701], ["C", 0.5, 0.6667, 0.0701], ["C", 0.5, 0.1667, 0.0701], ["C", 0.6667, 0.5, 0.0701], ["C", 0.8333, 0.8333, 0.0701], ["C", 0.6667, 1.0, 0.0701], ["C", 0.8333, 0.3333, 0.0701], ["C", 0.0, 0.6667, 0.0701], ["C", 0.0, 0.1667, 0.0701], ["Si", 0.1667, 0.5, 0.1124], ["Si", 0.3333, 0.8333, 0.1124], ["Si", 0.1667, 1.0, 0.1124], ["Si", 0.3333, 0.3333, 0.1124], ["Si", 0.5, 0.6667, 0.1124], ["Si", 0.5, 0.1667, 0.1124], ["Si", 0.6667, 0.5, 0.1124], ["Si", 0.8333, 0.8333, 0.1124], ["Si", 0.6667, 1.0, 0.1124], ["Si", 0.8333, 0.3333, 0.1124], ["Si", 0.0, 0.6667, 0.1124], ["Si", 0.0, 0.1667, 0.1124], ["C", 0.1667, 0.6667, 0.1264], ["C", 0.3333, 0.0, 0.1264], ["C", 0.1667, 0.1667, 0.1264], ["C", 0.3333, 0.5, 0.1264], ["C", 0.5, 0.8333, 0.1264], ["C", 0.5, 0.3333, 0.1264], ["C", 0.6667, 0.6667, 0.1264], ["C", 0.8333, 0.0, 0.1264], ["C", 0.6667, 0.1667, 0.1264], ["C", 0.8333, 0.5, 0.1264], ["C", 0.0, 0.8333, 0.1264], ["C", 0.0, 0.3333, 0.1264], ["Si", 0.1667, 0.6667, 0.1686], ["Si", 0.3333, 0.0, 0.1686], ["Si", 0.1667, 0.1667, 0.1686], ["Si", 0.3333, 0.5, 0.1686], ["Si", 0.5, 0.8333, 0.1686], ["Si", 0.5, 0.3333, 0.1686], ["Si", 0.6667, 0.6667, 0.1686], ["Si", 0.8333, 0.0, 0.1686], ["Si", 0.6667, 0.1667, 0.1686], ["Si", 0.8333, 0.5, 0.1686], ["Si", 0.0, 0.8333, 0.1686], ["Si", 0.0, 0.3333, 0.1686], ["C", 1.0, 0.5, 0.1825], ["C", 0.1667, 0.8333, 0.1825], ["C", 0.0, 0.0, 0.1825], ["C", 0.1667, 0.3333, 0.1825], ["C", 0.3333, 0.6667, 0.1825], ["C", 0.3333, 0.1667, 0.1825], ["C", 0.5, 0.5, 0.1825], ["C", 0.6667, 0.8333, 0.1825], ["C", 0.5, 1.0, 0.1825], ["C", 0.6667, 0.3333, 0.1825], ["C", 0.8333, 0.6667, 0.1825], ["C", 0.8333, 0.1667, 0.1825], ["Si", 1.0, 0.5, 0.2247], ["Si", 0.1667, 0.8333, 0.2247], ["Si", 0.0, 0.0, 0.2247], ["Si", 0.1667, 0.3333, 0.2247], ["Si", 0.3333, 0.6667, 0.2247], ["Si", 0.3333, 0.1667, 0.2247], ["Si", 0.5, 0.5, 0.2247], ["Si", 0.6667, 0.8333, 0.2247], ["Si", 0.5, 1.0, 0.2247], ["Si", 0.6667, 0.3333, 0.2247], ["Si", 0.8333, 0.6667, 0.2247], ["Si", 0.8333, 0.1667, 0.2247], ["C", 0.1667, 0.6667, 0.2388], ["C", 0.3333, 0.0, 0.2388], ["C", 0.1667, 0.1667, 0.2388], ["C", 0.3333, 0.5, 0.2388], ["C", 0.5, 0.8333, 0.2388], ["C", 0.5, 0.3333, 0.2388], ["C", 0.6667, 0.6667, 0.2388], ["C", 0.8333, 0.0, 0.2388], ["C", 0.6667, 0.1667, 0.2388], ["C", 0.8333, 0.5, 0.2388], ["C", 0.0, 0.8333, 0.2388], ["C", 0.0, 0.3333, 0.2388], ["H", 0.1667, 0.6667, 0.2627], ["H", 0.3333, 0.0, 0.2627], ["H", 0.1667, 0.1667, 0.2627], ["H", 0.3333, 0.5, 0.2627], ["H", 0.5, 0.8333, 0.2627], ["H", 0.5, 0.3333, 0.2627], ["H", 0.6667, 0.6667, 0.2627], ["H", 0.8333, 0.0, 0.2627], ["H", 0.6667, 0.1667, 0.2627], ["H", 0.8333, 0.5, 0.2627], ["H", 0.0, 0.8333, 0.2627], ["H", 0.0, 0.3333, 0.2627], ["Al", 0.168, 0.4402, 0.9006], ["O", 0.9434, 0.2638, 0.7555], ["O", 0.6402, 0.1913, 0.8582], ["O", 0.485, 0.5154, 0.6484], ["Al", 0.4227, 0.5219, 0.7749], ["Al", 0.2288, 0.1152, 0.8371], ["O", 0.7505, 0.2721, 0.9112], ["O", 0.4955, 0.9913, 0.9646], ["Zr", 0.7051, 0.5974, 0.7281], ["O", 0.3493, 0.2012, 0.6479], ["O", 0.8723, 0.9839, 0.9168], ["O", 0.1691, 0.3713, 0.8615], ["O", 0.947, 0.3963, 0.7008], ["O", 0.8093, 0.9928, 0.6947], ["Al", 0.9479, 0.9228, 0.8877], ["O", 0.1637, 0.2981, 0.9646], ["O", 0.8485, 0.5901, 0.6997], ["O", 0.6705, 0.17, 0.6903], ["O", 0.0028, 0.0154, 0.6478], ["Al", 0.6875, 0.9031, 0.9277], ["O", 0.2944, 0.4523, 0.8055], ["O", 0.9858, 0.4782, 0.9626], ["O", 0.5923, 0.6463, 0.795], ["O", 0.9397, 0.7775, 0.8083], ["Zr", 0.5753, 0.3294, 0.8664], ["O", 0.4333, 0.3173, 0.6982], ["O", 0.7918, 0.7755, 0.8701], ["Al", 0.6692, 0.8574, 0.7172], ["O", 0.7382, 0.7806, 0.7474], ["Al", 0.6226, 0.6345, 0.8874], ["Al", 0.0086, 0.2163, 0.841], ["O", 0.4234, 0.1873, 0.9005], ["O", 0.3264, 0.5028, 0.692], ["O", 0.5727, 0.7194, 0.9144], ["O", 0.2495, 0.3776, 0.7509], ["O", 0.4698, 0.4865, 0.9628], ["Al", 0.0007, 0.7486, 0.6764], ["O", 0.6185, 0.6801, 0.6995], ["O", 0.3752, 0.2875, 0.8442], ["O", 0.34, 0.6774, 0.9611], ["O", 0.8154, 0.1637, 0.6478], ["O", 0.8421, 0.6829, 0.9634], ["Zr", 0.5347, 0.1287, 0.931], ["Al", 0.1901, 0.9181, 0.7247], ["Al", 0.6271, 0.8118, 0.7751], ["O", 0.5115, 0.845, 0.6922], ["O", 0.0395, 0.8634, 0.9125], ["Al", 0.8789, 0.325, 0.9405], ["O", 0.8689, 0.6963, 0.6481], ["O", 0.2012, 0.6153, 0.909], ["O", 0.5653, 0.1303, 0.7812], ["O", 0.1296, 0.2012, 0.7018], ["O", 0.8733, 0.118, 0.8657], ["O", 0.6721, 0.2989, 0.9624], ["Al", 0.7396, 0.1447, 0.8824], ["O", 0.1297, 0.6386, 0.7889], ["Al", 0.4348, 0.6036, 0.9396], ["Al", 0.0124, 0.1458, 0.9386], ["Al", 0.0679, 0.9593, 0.7944], ["O", 0.9529, 0.2908, 0.8125], ["Zr", 0.0947, 0.4104, 0.7815], ["O", 0.3118, 0.8853, 0.753], ["O", 0.6672, 0.3257, 0.6485], ["O", 0.0738, 0.1074, 0.818], ["O", 0.0692, 0.8721, 0.7605], ["O", 0.645, 0.8403, 0.6476], ["O", 0.0075, 0.993, 0.9653], ["O", 0.3274, 0.4488, 0.9168], ["O", 0.3454, 0.6939, 0.6494], ["Al", 0.9959, 0.8301, 0.9496], ["Al", 0.3384, 0.8428, 0.6715], ["O", 0.6234, 0.0054, 0.9091], ["Al", 0.9916, 0.0321, 0.6859], ["Al", 0.3521, 0.2966, 0.7344], ["Al", 0.3351, 0.3576, 0.668], ["O", 0.1327, 0.0168, 0.8687], ["O", 0.1717, 0.8224, 0.6499], ["Al", 0.6729, 0.0073, 0.6704], ["O", 0.8567, 0.1654, 0.9626], ["O", 0.8827, 0.5708, 0.754], ["Al", 0.2467, 0.7569, 0.934], ["O", 0.3193, 0.9334, 0.9181], ["O", 0.2571, 0.0271, 0.8058], ["Zr", 0.4906, 0.1757, 0.6787], ["O", 0.3584, 0.1846, 0.9625], ["O", 0.5128, 0.4499, 0.7512], ["O", 0.1455, 0.8046, 0.9632], ["O", 0.341, 0.9846, 0.6954], ["Al", 0.3109, 0.3028, 0.9417], ["O", 0.5127, 0.5846, 0.8548], ["O", 0.698, 0.4826, 0.8328], ["Al", 0.4888, 0.6719, 0.6716], ["Al", 0.9796, 0.5588, 0.7206], ["Zr", 0.7288, 0.6694, 0.8278], ["Al", 0.0015, 0.6977, 0.7797], ["Al", 0.2726, 0.7106, 0.7599], ["O", 0.1721, 0.154, 0.9205], ["Al", 0.8261, 0.3239, 0.6683], ["O", 0.1802, 0.3352, 0.6479], ["O", 0.4935, 0.9985, 0.6482], ["O", 0.6498, 0.955, 0.748], ["Zr", 0.1309, 0.385, 0.7101], ["O", 0.0124, 0.3017, 0.9185], ["O", 0.1412, 0.5484, 0.7398], ["Al", 0.3439, 0.4395, 0.843], ["O", 0.9669, 0.4718, 0.6475], ["O", 0.3115, 0.1232, 0.746], ["O", 0.6404, 0.4868, 0.8956], ["O", 0.4256, 0.6899, 0.765], ["Al", 0.2301, 0.0316, 0.9048], ["O", 0.1238, 0.7287, 0.7048], ["O", 0.0416, 0.9077, 0.6996], ["Al", 0.3802, 0.051, 0.7738], ["O", 0.6585, 0.8392, 0.9641], ["O", 0.7281, 0.9522, 0.801], ["Zr", 0.7453, 0.1195, 0.7782]]}, "definitions": "The barrier for holes is the channel's valence edge less the insulator's, and that for electrons is the insulator's conduction edge less the channel's. By our own rule, the glass's valence edge passes over one filled level for every 20 anions, which in oxides usually puts it 0.2 to 0.7 eV under the highest, and with nitrogen can put it further. Its conduction edge passes over up to as many empty levels that are spread over fewer than ten atoms.", "notes_on_the_results": {"known_limit": "Against 12 measured cases on GaN and SiC, ten of this method's conduction edges were within about 0.8 eV, as often high as low. MgO's was about 3 eV too low, and that of an oxide of Al and Ti 1.5 eV too high. So a change in the barrier for electrons between insulators was no better than predicting none. "}, "run_times": ["r²SCAN and HSE06 on the channel's crystal (8 atoms): 8 s on 16 vCPUs (Intel Xeon).", "melt, quench and vibrations of the glass with PET-MAD, 6 runs (117 atoms): 1,742 to 2,036 s each on 4 vCPUs (AMD EPYC).", "r²SCAN relaxation of the glass in the DFT code, 6 runs (117 atoms): 76 to 155 s each on 16 vCPUs (AMD EPYC).", "levels of the glass in the DFT code, once with HSE06 and twice with dielectric-dependent PBE0, 6 runs (117 atoms): 183 to 351 s each on 16 vCPUs (AMD EPYC, Intel Xeon).", "melt and quench of the insulator on the channel with PET-MAD, 10 runs (284 atoms): 899 to 1,147 s each on 16 vCPUs (AMD EPYC, Intel Xeon).", "r²SCAN relaxation of the stack in the DFT code, 10 runs (380 atoms): 129 to 370 s each on 16 vCPUs (AMD EPYC, Intel Xeon)."]}